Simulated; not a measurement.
{"formula": "AgPbBrCl2", "space_group": "P2_1/m", "property": "refractive index and optical absorption", "method": {"name": "r²SCAN+rVV10 by independent particles, moved to HSE06's gap, without excitons, local fields, phonons or spin–orbit coupling", "program": "dft", "known_error": "In our tests on 54 crystals with direct gaps over 1.2 eV, it missed the refractive index measured below the gap by 3% on average, while Abbe numbers were about a quarter too high, and absorption near the edge was often only half the measured."}, "notes": ["If p, d or f levels of Pb form a band edge, spin–orbit coupling mixes them, which can shrink the spread between polarisations.", "The onsets share the error of HSE06's gap. In our tests on 56 compounds of Tl, Pb or Bi, HSE06 without spin–orbit coupling missed the measured gap by 0.5 eV on average, and was usually too wide.", "If this is a halide perovskite, its gap with the coupling is far too narrow: in our tests by 0.5 eV with germanium, and in static cubic cells by 1.1 to 2.1 with tin and 1.5 with lead.", "Coordinates of k are in the reciprocal axes of the conventional cell.", "The remaining notes are on the crystal's structure and ground state.", "r²SCAN+rVV10 puts Cu's and Ag's filled d levels too high, so such a compound's gap is typically 1 to 2 eV too narrow, and can close.", "With spin–orbit coupling a gap in r²SCAN+rVV10 is usually too narrow, so it needn't be nearer the real one than the gap without."], "caution": "Some of these results are doubtful; see the notes after them.", "structure": {"cell": {"a": 7.405, "b": 4.176, "c": 8.564, "beta": 91.47}, "sites": [["Ag", "2e", 0.0779, 0.25, 0.383], ["Pb", "2e", 0.3636, 0.25, 0.7962], ["Br", "2e", 0.7139, 0.25, 0.523], ["Cl", "2e", 0.3745, 0.25, 0.1252], ["Cl", "2e", 0.8866, 0.25, 0.1332]], "relaxed_in": "r²SCAN+rVV10", "starting_structure": "a calculated one from the Alexandria database"}, "values": {"refractive_index_at_long_wavelengths": 2.14, "electronic_permittivity": 4.57, "refractive_index_at_589_nm": 2.22, "refractive_index_at_589_nm_by_polarisation": {"nearly perpendicular to the ab plane": 2.18, "at 6° from a": 2.23, "along b": 2.24}, "birefringence_at_long_wavelengths": 0.055, "birefringence_at_589_nm": 0.065, "abbe_number": 19, "onset_of_direct_absorption_at_1_per_μm_eV": 3.4, "onset_above_band_gap_eV": 0.09, "onset_of_direct_absorption_at_10_per_μm_eV": 3.99, "direct_absorption_at_589_nm_per_μm": 0, "efficiency_of_an_ideal_solar_cell_0.5_μm_thick_by_direct_absorption_percent": 1.8}, "ground_state": {"method": "r²SCAN+rVV10", "program": "dft", "energy_above_hull_meV_per_atom": 52, "magnetic_order": "none"}, "notes_on_the_results": {"notes": ["Every transition is moved up by 0.80 eV, which makes the least direct gap 3.32 eV, as in HSE06. That is also its band gap, to within 0.02 eV.", "The transition across r²SCAN+rVV10's least direct gap, at the zone-boundary point k = (0, 0, 0.5), is allowed: its Kane energy 2|p|²/m is 1.07 eV, as a mean over polarisations.", "Some polarisation reaches 1 per μm at 3.33 eV, and at 3.75 eV all of them do, a spread of 0.42 eV. The first polarisation lies along b and the last at 15° from c, 90° apart.", "Up to 10 eV, the mean ε₂, smoothed by 0.1 eV, has a peak of 8.0 at 6.5 eV.", "Spin–orbit coupling, which is left out, narrows the least direct gap by 0.23 eV, and may move the onsets by as much.", "The remaining notes are on the crystal's structure and ground state.", "The crystal's relaxation moved far from the starting structure."]}, "run_times": {"this_property": ["HSE06 single point with band energies (10 atoms, 36 k-points, bands at 5 k-points): 21 s on 16 vCPUs (Intel Xeon).", "r²SCAN+rVV10 single point with independent-particle optics (10 atoms, 60 k-points, 30-point k-mesh for the optics, 102 bands, k·p interpolation between the k-points): 66 s on 4 vCPUs (Intel Xeon).", "r²SCAN+rVV10 single point with independent-particle optics (10 atoms, 60 k-points, 1 k-point for the optics, 22 empty bands): 39 s on 4 vCPUs (Intel Xeon).", "Together these used 13 vCPU-minutes."]}}